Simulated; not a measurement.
{"formula": "LaFeC", "space_group": "Fmmm", "property": "altermagnetism and spin splitting", "method": {"name": "r²SCAN+rVV10", "program": "dft", "known_error": "Its classing of a given order agreed with a second analysis for all 137 antiferromagnets in our tests, so it is as sure as the calculated order and structure."}, "notes": ["The remaining notes are on the crystal's structure and ground state.", "r²SCAN puts the magnetic metals Cr, Fe and Co too low in energy beside many of their compounds, so one that has been made can seem unstable, most of all where that element is among its competing phases.", "r²SCAN+rVV10 can give a metal moments that are too large, or that the real one lacks, and can choose the wrong order."], "caution": "The crystal's structure or ground state is in some doubt; see the notes after the results.", "structure": {"cell": {"a": 4.74, "b": 4.857, "c": 17.499}, "sites": [["La", "8i", 0, 0, 0.1072], ["Fe", "8f", 0.25, 0.25, 0.25], ["C", "8i", 0, 0, 0.3096]], "relaxed_in": "r²SCAN+rVV10", "starting_structure": "a guess, made by putting other elements into another crystal's structure, and relaxing or resizing it with learned potentials"}, "values": {"is_altermagnet": false, "largest_spin_moment_within_a_sphere_μB": 1.22}, "ground_state": {"method": "r²SCAN+rVV10", "program": "dft", "energy_above_hull_meV_per_atom": 104, "magnetic_order": "antiferromagnetic"}, "notes_on_the_results": {"notes": ["In the calculated order, spins are parallel out to 2.37 Å, and opposed in all of the Fe–Fe pairs at 2.43 Å and in all at 3.39 Å. The real crystal's pattern can be another.", "It isn't an altermagnet, since a translation takes one spin's atoms to the other's, which makes the two spins' bands the same at every k-point. None of the orders that were searched is one.", "The remaining notes are on the crystal's structure and ground state.", "The crystal's relaxation moved far from the starting structure.", "The crystal's relaxation began in space group C2/m with 6 atoms in the primitive cell, and ended within 0.03 Å of the higher symmetry of space group Fmmm.", "The crystal's strongest bonds, judged by their lengths, formed layers before its relaxation, and now form a three-dimensional network.", "Another structure of this formula, one from Alexandria in space group C2/m, lies 15 meV per atom below the crystal."]}}